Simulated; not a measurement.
{"formula": "CsMgCd3As3", "space_group": "Pmm2", "property": "refractive index and optical absorption", "method": {"name": "r²SCAN+rVV10 by independent particles, moved to HSE06's gap, without excitons, local fields, phonons or spin–orbit coupling", "program": "dft", "known_error": "In our tests on 54 crystals with direct gaps over 1.2 eV, it missed the refractive index measured below the gap by 3% on average, while Abbe numbers were about a quarter too high, and absorption near the edge was often only half the measured."}, "notes": ["The onsets share the error of HSE06's gap. In our tests on 150 semiconductors to which it gave 1 to 4 eV, HSE06 missed the measured gap by 0.3 eV on average, and was up to about 1 eV too narrow in ionic ones."], "caution": "Some of these results are doubtful; see the notes after them.", "structure": {"cell": {"a": 4.477, "b": 4.49, "c": 10.766}, "sites": [["Cs", "1a", 0, 0, 0], ["Mg", "1c", 0.5, 0, 0.3383], ["Cd", "1b", 0, 0.5, 0.3369], ["Cd", "1b", 0, 0.5, 0.6616], ["Cd", "1c", 0.5, 0, 0.6604], ["As", "1a", 0, 0, 0.4937], ["As", "1d", 0.5, 0.5, 0.2048], ["As", "1d", 0.5, 0.5, 0.7997]], "relaxed_in": "r²SCAN+rVV10", "starting_structure": "a calculated one from the Open Quantum Materials Database"}, "values": {"refractive_index_at_long_wavelengths": 3.15, "electronic_permittivity": 9.9, "refractive_index_at_589_nm": 3.73, "refractive_index_at_589_nm_by_polarisation": {"along a": 3.82, "along b": 3.71, "along c": 3.65}, "birefringence_at_long_wavelengths": 0.023, "birefringence_at_589_nm": 0.173, "abbe_number": null, "onset_of_direct_absorption_at_1_per_μm_eV": 1.24, "onset_above_band_gap_eV": 0.08, "onset_of_direct_absorption_at_10_per_μm_eV": 2.09, "direct_absorption_at_589_nm_per_μm": 10, "efficiency_of_an_ideal_solar_cell_0.5_μm_thick_by_direct_absorption_percent": 30.2}, "ground_state": {"method": "r²SCAN+rVV10", "program": "dft", "energy_above_hull_meV_per_atom": 1, "magnetic_order": "none"}, "notes_on_the_results": {"notes": ["Every transition is moved up by 0.26 eV, which makes the least direct gap 1.16 eV, as in HSE06. That is also its band gap.", "The transition across r²SCAN+rVV10's least direct gap, at Γ, is allowed: its Kane energy 2|p|²/m is 2.34 eV, as a mean over polarisations (0.00 along a, 0.00 along b and 7.0 along c). Another strong transition lies only 0.06 eV higher, and isn't counted.", "Some polarisation reaches 1 per μm at 1.19 eV, and at 1.27 eV all of them do, a spread of 0.08 eV. By axis, it is first reached at 1.27 eV along a, 1.25 eV along b and 1.19 eV along c.", "Up to 8 eV, the mean ε₂, smoothed by 0.1 eV, has a peak of 16 at 3.9 eV.", "Light of 589 nm lies above the direct gap, so the index there is the real part of a complex one, which we haven't tested and which can change fast with the wavelength. The mean index rises by 0.3492 from 656 to 486 nm, for an Abbe number of 7.8, which doesn't count, since the crystal absorbs at or near those wavelengths.", "Sunlight (AM1.5G) offers 42.1 mA/cm² above the band gap of 1.16 eV, of which a film 500 nm thick on a mirror, with no reflection at its front, absorbs 38.1. With only the radiative loss of a perfect absorber with that gap, a film's efficiency would be 30.2%.", "Spin–orbit coupling, which is left out, narrows the band gap by 0.08 eV, and may move the onsets by as much.", "The remaining notes are on the crystal's structure and ground state.", "At its size, the gap in r²SCAN+rVV10 is typically 20 to 40% too narrow, by our tests, and can be under half the real one."]}, "run_times": {"this_property": ["HSE06 single point with band energies (8 atoms, 72 k-points, bands at 3 k-points): 34 s on 16 vCPUs (Intel Xeon).", "r²SCAN+rVV10 single point with independent-particle optics (8 atoms, 168 k-points, 84-point k-mesh for the optics, 102 bands, k·p interpolation between the k-points): 1.7 min on 4 vCPUs (Intel Xeon).", "r²SCAN+rVV10 single point with independent-particle optics (8 atoms, 168 k-points, 1 k-point for the optics, 13 empty bands): 61 s on 4 vCPUs (Intel Xeon).", "Together these used 20 vCPU-minutes."]}}